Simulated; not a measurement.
{"formula": "Mg2Zr3TiC2", "space_group": "P3m1", "property": "orbital make-up of the electronic states", "method": {"name": "r²SCAN, with Löwdin's projections of the states", "program": "our DFT code", "known_error": "In our tests on 61 crystals, our DFT code and VASP agreed within 0.05 eV on a centre and 1 point on a share nine times in ten, but another choice of orbitals often changes a share by 10 to 60% of itself, and typically moves a centre by 0.1 eV, or by 0.3 for an early metal's d and 0.7 for a metal's p."}, "notes": ["Our DFT code projects the states on free atoms' orbitals, made orthogonal by Löwdin's method, and our own script averages over energy, so counts and shares are approximate.", "A shell's centre is the mean energy of the middle 80% of its filled states, over all its element's atoms, and its marks are the means around their 10% and 90% points. Its count includes its share of the bonds, so a formally empty shell has one too.", "Energies are from the Fermi level, and states are counted down to −17 eV. A shell may have gaps between its marks, so its centre is a mean and needn't be a level. Weight in a distant band can pull a mark far out, and the centre too.", "Densities of states are of both spins, and are converged to about 5%, except beside narrow peaks and in dips. Those at the Fermi level are averaged over about 0.1 eV, so beside a steep edge they take in its tail.", "The rest of the states lies in shells that aren't named, such as most elements' outer s, or in no orbital, as between the atoms. Most metals' empty p shells aren't projected on, so their neighbours' counts and shares take in part of that weight."], "caution": "The crystal's structure or ground state is in some doubt; see the notes after the results.", "structure": {"cell": {"a": 3.276, "c": 15.693}, "sites": [["Mg", "1a", 0, 0, 0], ["Mg", "1b", "1/3", "2/3", 0.4877], ["Zr", "1a", 0, 0, 0.313], ["Zr", "1a", 0, 0, 0.6632], ["Zr", "1b", "1/3", "2/3", 0.824], ["Ti", "1b", "1/3", "2/3", 0.1646], ["C", "1c", "2/3", "1/3", 0.2301], ["C", "1c", "2/3", "1/3", 0.7435]], "relaxed_in": "r²SCAN", "starting_structure": "a calculated one, made by putting other elements into a structure from the Materials Project or the Crystallography Open Database and relaxing it with the learned potential PET-OMat"}, "values": {"filled_shells": {"Zr 4d": {"electrons_per_atom": 3.0, "centre_eV": -2.14, "lower_mark_eV": null, "upper_mark_eV": -0.3}, "Ti 3d": {"electrons_per_atom": 2.8, "centre_eV": -1.81, "lower_mark_eV": -5.3, "upper_mark_eV": -0.2}, "C 2p": {"electrons_per_atom": 3.3, "centre_eV": -3.28, "lower_mark_eV": -4.5, "upper_mark_eV": -2.2}}, "states_at_the_fermi_level_per_eV_per_atom": 0.69, "mean_states_per_eV_per_atom_in_ranges_from_the_fermi_level": {"−1.5 to 0 eV": 0.71, "−0.3 to 0 eV": 0.76, "0 to 0.3 eV": 0.57, "0 to 1.5 eV": 0.53}, "shares_at_the_fermi_level_percent": {"Zr 4d": 50, "Ti 3d": 19, "C 2p": 5, "the rest": 26}, "states_at_the_fermi_level_per_eV_per_atom_of_its_element": {"Zr 4d": 0.93, "Ti 3d": 1.07, "C 2p": 0.13}}, "ground_state": {"method": "r²SCAN", "program": "our DFT code", "energy_above_hull_meV_per_atom": 59, "magnetic_order": "ferromagnetic", "kind_of_order_is_decided_in_this_method": false}, "notes_on_the_results": {"notes": ["Part of Zr 4d lies far down, among the s bands, which pull its lower mark down to −6.5 eV, so that isn't given as a value.", "Within 1.5 eV of the Fermi level the density of states, per eV and atom and averaged over about 0.1 eV, is highest (0.92) at −0.35 eV. It stays above half of that from −1.38 to +0.72 eV. Within 1.5 eV of the Fermi level it is lowest (0.30) at the lower end of that range.", "The remaining notes are on the crystal's structure and ground state.", "The magnetic order is undecided, since the lowest states are too close to rank with confidence. DFT often gives a metal weak moments that the real one lacks, so this one's may not be real."]}, "run_times": {"this_property": ["Our DFT code, r²SCAN single point with density of states (8 atoms, 432 k-points, 2,645-point k-mesh for the density of states, spin-polarised): 51 s on 16 vCPUs (AMD EPYC)."]}}